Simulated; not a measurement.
{"defect": "a vacancy of O", "passivant": "2 F", "place": "0.6 Å into the amorphous SiO₂ from interface 2, the C face, (000-1), of 4H-SiC under nitrided SiO₂", "stack": "nitrided SiO₂ on the polar faces of 4H-SiC", "series": ["the passivants of one O vacancy (at O233, a vacancy of O) in a stack of nitrided SiO₂ on the polar faces of 4H-SiC, by the passivant"], "model": "The clean cell has 283 atoms and is 11.1 × 11.1 Å in the plane. It repeats 15 Å of 4H-SiC and 12 Å of amorphous SiO₂, with no vacuum. In the plane the 4H-SiC has r²SCAN's lattice constant (a = 3.078 Å). The film is one small, fully bonded network of about 2.3 g/cm³, which stands in for the glass. It has five N atoms near interface 1, but its band edges and permittivity are taken as the pure oxide's. Interface 1 has six Si–O and five Si–N bonds to the film, with one C adatom on three Si. Interface 2 has three C–Si and three C–O bonds to the film, with eight threefold N atoms in place of C. The cell is one of 48 networks that were annealed by switching bonds under a model of springs, with three H atoms on chosen sorts of site. The learned potential PET-MAD relaxed the lowest, and r²SCAN chose among eight for a low energy, a clean gap, a small field in the channel and a usual density. The cell was aged until 47 anneals and pushes with PET-MAD proposed nothing that r²SCAN put 0.01 eV lower. r²SCAN then relaxed its atoms and its period. A real interface has many local structures, and this is only one.", "method": "Plane-wave PAW DFT in our DFT code, with waves that fade out about a cutoff of 510 eV and end at 561, the one k-point (¼, ¼, ¼) and 0.01 eV of Gaussian smearing. The meta-GGA r²SCAN and the screened hybrid HSE06 each relaxed all the atoms, at a fixed lattice. The learned potential PET-MAD, which knows no charge, relaxed 48 starts of the bare defect and 54 with the passivant, and proposed their forms. Rough neutral single points, and then the relaxed states' orbitals, suggested which charges could be stable with the Fermi level between about -1.6 and 4.7 eV on HSE06's scale below. No charge past ±4 was tried, nor past ±2 in a cell that differs from the clean one only by an O atom or an added H. r²SCAN relaxed the likeliest forms, and any that were built by rule, with the charge +2, +1, 0, −1 or −2 when bare and +2, +1, 0, −1 or −2 with the passivant. In each charge that the bare defect or the passivated one held, it also relaxed any new form among the lowest two that another learned potential found from those forms and 32 or more distortions. For the bare and the passivated defect that search had two rounds, whose starts and forms are counted together, repeats included. The second had more and other distortions, and handed up to twice as many forms to r²SCAN. HSE06 relaxed the lowest of them, and further starts. Each charge's lowest state was then solved again with a free spin and a search for lower electronic states. A charge counts only if it stays at the defect, and its periodic images are removed by this study's own solution of Komsa and Pasquarello's model for layered dielectrics. The single points are only of the charges that HSE06 holds. So small a cell can't show a shallow level. A layer's band edges are calculated apart, in the same functional on a k-mesh, and lined up by the potential at its inner atoms. They are the bulk material's, and lack a thin layer's confinement, though a monolayer's are those of the lone sheet. A crystal's have r²SCAN's shift from spin–orbit coupling, which nothing else has, and a glass's lie in the tails of its bands. No energy has vibrations or temperature.", "known_errors": "Against 10 measured activation energies of H₂'s reaction with dangling bonds and of the H's loss, with zero-point terms, HSE06 was 0.35 eV off on average (16% of their size). That missed our marks, but beat predicting no change between like cases. The others' mean misses were: HISS 0.36 eV (17%), r²SCAN 0.39 eV (18%). At the Si and Ge of a channel, its barriers counted from H₂ in the gas were on average 0.33 eV too low (21%), and its energies to free an H atom 0.48 eV too high (18%). Some of the measured barriers count from H₂ dissolved in the oxide, which could move that first error by 0.1 eV (6%) either way. Those are all in Si, SiGe, SiC or SiO₂, and no other material's, passivant's or step's energy was checked. r²SCAN's anharmonic X–H stretches were on average 2.6% from 12 measured ones, some of them on free surfaces. That failed our check, as it did no better between like cases than predicting no change. Against 10 measured levels of dangling bonds at Si and SiC under SiO₂, HSE06 was 0.58 eV off on average (28% of the gap). That failed our check, as it did no better between like cases than predicting no change. On Si its +1/0 levels were on average 0.31 eV too low (28%), and its 0/−1 levels 0.13 eV too high (12%). On SiC those of a C adatom over a second-layer C, which may not be the measured centre, were 2.01 eV too high (62%). On the hollow site, which was tried afterwards, its +1/0 level was 0.43 eV too low (13%), and its 0/−1 level 0.92 eV too high (28%). Against 46 measured levels of main-group defects in bulk crystals, placed in the middle of such stacks' channels, HSE06 gave a value for 43, and was 0.13 eV off on average (7% of the gap). That missed our marks, but beat predicting no change between like cases. Against 24 measured levels of transition metals placed likewise, HSE06 was 0.18 eV off on average (13% of the gap). That passed our check. Against 9 measured levels in insulators, which are less surely assigned, HSE06 gave a value for 7, and was 0.54 eV off on average (8% of the insulator's calculated gap), mostly too low. That missed our marks, but beat predicting no change between like cases. Against 36 measured valence offsets at insulators, HSE06 was 0.73 eV off on average (36% of their size), mostly too low. That missed our marks, but beat predicting no change between like cases. HSE06's isotropic hyperfine couplings were a median of 22% from 9 measured ones. That missed our marks, but beat predicting no change between like cases. A 4×4 k-mesh moved r²SCAN's formation energies of seven defects by up to 0.03 eV (about 1%) in a stack on Si that is 12 Å wide, and a Si vacancy's by 0.18 eV (about 5%) in one of 11 Å. The search for forms had one round unless the method says two, and it can miss a lower one, above all in a glass. After one round, a harder search put some charge over 0.1 eV lower in r²SCAN in 18 of 70 random defects, by 0.55 eV on average (19% of those formation energies) and up to 1.3. After two, a third round did so in 8 of 50 others, by 0.47 eV on average (23% of those formation energies) and up to 1.0. A state with fewer than two unpaired electrons had our DFT code's light search for lower electronic states, and its standard one lowered none of 180 such states. In 139 defects, VASP's r²SCAN levels on the same structures differed by 0.02 eV on average (0.8% of the first layer's HSE06 gap). In 73 cases drawn at random, a wider search from another seed found a passivated form over 0.1 eV lower in r²SCAN for 21, by up to 3.44 eV (74% of its binding energy). In 69 cases, VASP's r²SCAN binding energy on the same structures differed by 0.03 eV on average (0.5%).", "notes": ["The lone interstitial: In HSE06's charge +1 it brings the new bonds Si81–F284 and C96–F284. In HSE06's charge −1 it brings the new bonds Si106–F284, Si109–F284 and Si116–F284.", "Bare: The defect may have further levels in its own layer's wider gap, since a charge whose orbital lies in the bands of 4H-SiC can't be kept on it here.", "Bare: At a level outside the gap of 4H-SiC, one of the two charges would in time give its carrier to those bands. It stays at the defect here, since this thin cell's gap is wider or its own atoms hold it.", "With the passivant: In HSE06's charge −1 and −2 the defect's rebonding has left C38 short of a bond, about 4 Å away and 3.3 Å into the 4H-SiC from interface 2, the C face, (000-1), of 4H-SiC under nitrided SiO₂. A carrier on such an atom counts as staying at the defect, but the place given and the model of the images don't follow it there. ", "With the passivant: The defect may have further levels in its own layer's wider gap, since a charge whose orbital lies in the bands of 4H-SiC can't be kept on it here.", "With the passivant: In charge 0 it lies 2.0 Å into the amorphous SiO₂ from interface 2, the C face, (000-1), of 4H-SiC under nitrided SiO₂.", "With the passivant: In charge −1 it lies 2.0 Å into the amorphous SiO₂ from interface 2, the C face, (000-1), of 4H-SiC under nitrided SiO₂.", "With the passivant: In charge −2 it lies 2.1 Å into the amorphous SiO₂ from interface 2, the C face, (000-1), of 4H-SiC under nitrided SiO₂.", "The interstitial F that some binding energies count from isn't at the named place in every charge. In HSE06 its charge −1 lies 5.1 Å into the 4H-SiC."], "conventions": "Edges, levels and orbitals count from each functional's own valence edge of 4H-SiC, where that layer comes nearest to the bare defect, though a lone interstitial inside that layer counts from the edge at its own place. A built-in field makes that edge vary with depth, which moves any energy that changes the charge. A binding energy is what it takes to remove the passivant, and a reaction energy is negative where passivation gives energy off. An energy at an edge or at mid-gap has the Fermi level there in 4H-SiC, and each defect in its lowest held charge. Atoms keep their numbers in the clean stack, added ones follow those, and z runs across the layers. Each near atom is at its periodic image nearest the defect, so a bond may cross the cell's edge. An IAO charge is an atom's charge in our DFT code's intrinsic atomic orbitals.", "band_edges_eV": {"HSE06": {"4H-SiC": {"valence": 0.0, "conduction": 3.13}, "amorphous SiO₂": {"valence": -2.27, "conduction": 5.2}}, "HISS": {"4H-SiC": {"valence": 0.0, "conduction": 3.67}, "amorphous SiO₂": {"valence": -2.63, "conduction": 5.92}}, "TASK": {"4H-SiC": {"valence": 0.0, "conduction": 2.96}, "amorphous SiO₂": {"valence": -2.09, "conduction": 6.4}}, "r²SCAN": {"4H-SiC": {"valence": 0.0, "conduction": 2.6}, "amorphous SiO₂": {"valence": -1.84, "conduction": 4.52}}, "G₀W₀ from HSE06, in the bulk crystal, on HSE06's scale, with no like correction to the defect's levels": {"known_error": "G₀W₀'s edges aren't shown to be better than the hybrids'. It has no vertex terms or vibrations, its gap of Si is 1.41 eV, or 26% over the 1.12 measured at room temperature, and a start from r²SCAN made seven crystals' gaps 6 to 15% narrower.", "4H-SiC": {"valence": -0.68, "conduction": 3.01}}}, "binding_energy_eV": {"against 2 free F atoms": {"with both in charge 0": {"HSE06": 7.25, "HISS": 7.51, "r²SCAN": 7.56}, "with both in charge −1": {"HSE06": 9.86, "HISS": 10.22}, "with both in charge −2": {"HSE06": 11.26, "HISS": 11.73, "r²SCAN": 11.75}, "at the valence edge": {"HSE06": 7.25, "HISS": 7.51, "r²SCAN": 7.56}, "at mid-gap": {"HSE06": 7.25, "HISS": 7.51, "r²SCAN": 7.56}, "at the conduction edge": {"HSE06": 8.71, "HISS": 9.41, "r²SCAN": 9.07}}, "against 2 separate atoms of interstitial F, as found at one place 7.3 Å into the 4H-SiC": {"at the valence edge, where HSE06 gives that the charge +1": {"HSE06": 6.93, "r²SCAN": 7.58}, "at mid-gap, where HSE06 gives that the charge −1": {"HSE06": 7.93, "r²SCAN": 7.48}, "at the conduction edge, where HSE06 gives that the charge −1": {"HSE06": 6.26, "r²SCAN": 6.4}}}, "reaction_energy_at_mid-gap_eV": {"exchanging atoms with F₂ molecules": {"HSE06": -5.7, "HISS": -6.21, "r²SCAN": -5.85}, "from 2 HF, giving off H₂": {"HSE06": 0.11, "HISS": -0.13, "r²SCAN": -0.21}}, "effect on the gap of 4H-SiC": {"bare, it is neutral across the gap; with the passivant, it has a deep level in the gap": ["HSE06", "HISS", "TASK", "r²SCAN"]}, "lowest_held_charges_as_the_Fermi_level_rises_through_that_gap": {"bare": {"HSE06": ["0"], "HISS": ["0"], "TASK": ["0"], "r²SCAN": ["0"]}, "passivated": {"HSE06": ["0", "−2"], "HISS": ["0", "−2"], "TASK": ["0", "−2"]}}, "charge_transition_levels_eV": {"bare": {"0/−1, which are never the lowest together in HSE06": {"HSE06": 5.18, "HISS": 5.51, "TASK": 5.07}, "0/−2": {"HSE06": 4.41, "HISS": 4.84, "TASK": 4.34, "r²SCAN": 3.94}, "−1/−2, which are never the lowest together in HSE06": {"HSE06": 3.64, "HISS": 4.17, "TASK": 3.62}}, "passivated": {"0/−1, which are never the lowest together in HSE06": {"HSE06": 2.57, "HISS": 2.8, "TASK": 1.86, "r²SCAN": 1.86}, "0/−2": {"HSE06": 2.4, "HISS": 2.73, "TASK": 1.78, "r²SCAN": 1.85}}}, "agreement_of_the_functionals": {"spread_of_the_binding_energy_at_mid-gap": "0.31 eV, or 4% of HSE06's binding energy", "all_give_the_reaction_with_the_elements_one_sign": true}, "bare_at_mid-gap_in_HSE06": [{"charge": "0", "net_spin_moment_mu_B": 0, "atoms": [{"atom": "C10", "bonds_angstrom": {"Si23": 1.941, "Si28": 1.953, "Si26": 1.958, "Si192": 1.962}, "bond_angles_degrees": [103.3, 105.6, 107.1, 107.8, 108.0, 124.1], "iao_charge": -1.06, "iao_charge_in_the_clean_stack": -0.55}, {"atom": "Si192", "bonds_angstrom": {"O230": 1.619, "O242": 1.639, "O283": 1.64, "C10": 1.962}, "bond_angles_degrees": [104.0, 105.4, 108.0, 108.0, 113.9, 117.2], "iao_charge": 1.66, "iao_charge_in_the_clean_stack": 1.82}], "distances_across_the_defect_angstrom": {"C10–Si192": 1.96}, "new_bonds_angstrom": {"C10–Si192": 1.96}, "largest_move_of_a_host_atom_angstrom": {"within 5 Å": 0.9, "beyond": 0.29}, "included_correction_for_periodic_images_eV": 0.0}], "passivated_in_HSE06": [{"charge": "0", "net_spin_moment_mu_B": 0, "atoms": [{"atom": "F284", "bonds_angstrom": {"Si192": 1.587}, "iao_charge": -0.54}, {"atom": "F285", "bonds_angstrom": {"C10": 1.406}, "iao_charge": -0.31}, {"atom": "C10", "bonds_angstrom": {"F285": 1.406, "Si28": 1.907, "Si26": 1.934, "Si23": 1.947}, "bond_angles_degrees": [106.4, 107.2, 109.6, 110.4, 110.9, 112.2], "iao_charge": -0.48, "iao_charge_in_the_clean_stack": -0.55}, {"atom": "Si192", "bonds_angstrom": {"F284": 1.587, "O230": 1.589, "O242": 1.618, "O283": 1.619}, "bond_angles_degrees": [106.9, 107.3, 109.1, 109.5, 110.8, 113.0], "iao_charge": 1.88, "iao_charge_in_the_clean_stack": 1.82}], "distances_across_the_defect_angstrom": {"C10–Si192": 4.11}, "new_bonds_angstrom": {"C10–F285": 1.41, "Si192–F284": 1.59}, "largest_move_of_a_host_atom_angstrom": {"within 5 Å": 1.22, "beyond": 0.06}, "included_correction_for_periodic_images_eV": 0.0, "near_atoms_angstrom": {"Si192": [-0.59, -0.1, -1.2], "F285": [0.45, 0.21, 1.38], "O230": [0.99, -0.29, -1.21], "O242": [-0.99, 1.34, -0.57], "O283": [-1.37, -1.27, -0.4], "Si206": [2.25, 0.68, -1.36], "C10": [0.37, 0.27, 2.78], "F284": [-1.07, -0.16, -2.71], "O275": [-2.79, 0.8, 1.26], "O271": [3.11, 0.62, -0.01], "Si198": [-2.43, -2.35, -0.97], "Si23": [-0.13, -1.51, 3.4], "O281": [-3.34, 0.94, -1.36], "Si26": [-0.94, 1.58, 3.33], "O227": [0.94, -2.59, -2.97], "Si28": [2.09, 0.79, 3.4], "O228": [-1.68, -3.01, -2.22], "N9": [1.13, -2.68, 2.95], "N14": [3.28, -0.47, 3.0], "Si216": [-0.45, -3.41, -3.18], "Si197": [-4.32, -0.2, -1.9]}}, {"charge": "−1", "net_spin_moment_mu_B": 1, "atoms": [{"atom": "F284", "bonds_angstrom": {"Si192": 1.588}, "iao_charge": -0.55}, {"atom": "F285", "bonds_angstrom": {"Si23": 1.628}, "iao_charge": -0.58}, {"atom": "C10", "bonds_angstrom": {"Si28": 1.834, "Si26": 1.846, "Si23": 1.886}, "bond_angles_degrees": [115.7, 118.8, 119.6], "iao_charge": -0.86, "iao_charge_in_the_clean_stack": -0.55}, {"atom": "Si192", "bonds_angstrom": {"F284": 1.588, "O230": 1.592, "O283": 1.601, "O242": 1.621}, "bond_angles_degrees": [106.2, 107.2, 108.0, 109.3, 110.1, 115.9], "iao_charge": 1.88, "iao_charge_in_the_clean_stack": 1.82}, {"atom": "Si23", "bonds_angstrom": {"F285": 1.628, "N9": 1.801, "N7": 1.811, "C10": 1.886}, "bond_angles_degrees": [90.9, 92.0, 96.8, 119.0, 119.5, 120.5], "iao_charge": 1.44, "iao_charge_in_the_clean_stack": 1.25}, {"atom": "C38", "bonds_angstrom": {"Si53": 1.843, "Si56": 1.845, "Si50": 1.857}, "bond_angles_degrees": [108.7, 109.3, 109.4], "iao_charge": -1.09, "iao_charge_in_the_clean_stack": -1.1}], "distances_across_the_defect_angstrom": {"C10–Si192": 4.31}, "new_bonds_angstrom": {"Si23–F285": 1.63, "Si192–F284": 1.59}, "broken_bonds_angstrom": {"Si23–C38": 2.38}, "largest_move_of_a_host_atom_angstrom": {"within 5 Å": 1.28, "beyond": 0.15}, "hirshfeld_spins": {"C10": 0.6}, "hyperfine_couplings_MHz": [{"atom": "C10", "isotope": "C-13", "isotropic": 77.9, "principal_values": [11.5, 11.7, 210.6]}, {"atom": "F285", "isotope": "F-19", "isotropic": 69.7, "principal_values": [27.0, 28.6, 153.4]}, {"atom": "C38", "isotope": "C-13", "isotropic": 46.0, "principal_values": [38.7, 39.1, 60.3]}, {"atom": "Si23", "isotope": "Si-29", "isotropic": 39.7, "principal_values": [38.5, 39.7, 40.9]}], "localised_orbitals": [{"eV": 0.1, "spin": "up", "filling": 1.0, "share_on_the_near_atoms": 0.35, "largest_shares": {"C10": 0.19, "C43": 0.06, "C41": 0.05, "N9": 0.04}}, {"eV": 0.89, "spin": "up", "filling": 1.0, "share_on_the_near_atoms": 0.35, "largest_shares": {"C38": 0.31, "C10": 0.17, "N9": 0.07, "N7": 0.06}}, {"eV": 3.16, "spin": "down", "filling": 0.0, "share_on_the_near_atoms": 0.71, "largest_shares": {"C10": 0.53}}], "included_correction_for_periodic_images_eV": 0.03}, {"charge": "−2", "net_spin_moment_mu_B": 0, "atoms": [{"atom": "F284", "bonds_angstrom": {"Si192": 1.591}, "iao_charge": -0.55}, {"atom": "F285", "bonds_angstrom": {"Si23": 1.612}, "iao_charge": -0.57}, {"atom": "C10", "bonds_angstrom": {"Si28": 1.798, "Si26": 1.81, "Si23": 1.832}, "bond_angles_degrees": [110.2, 119.4, 120.6], "iao_charge": -1.22, "iao_charge_in_the_clean_stack": -0.55}, {"atom": "Si192", "bonds_angstrom": {"F284": 1.591, "O230": 1.591, "O283": 1.601, "O242": 1.614}, "bond_angles_degrees": [105.9, 107.0, 107.3, 109.9, 110.3, 116.3], "iao_charge": 1.88, "iao_charge_in_the_clean_stack": 1.82}, {"atom": "Si23", "bonds_angstrom": {"F285": 1.612, "N9": 1.809, "N7": 1.827, "C10": 1.832}, "bond_angles_degrees": [91.7, 99.2, 108.4, 114.4, 118.0, 118.8], "iao_charge": 1.47, "iao_charge_in_the_clean_stack": 1.25}, {"atom": "C38", "bonds_angstrom": {"Si50": 1.792, "Si53": 1.793, "Si56": 1.796}, "bond_angles_degrees": [111.9, 113.9, 114.2], "iao_charge": -1.19, "iao_charge_in_the_clean_stack": -1.1}], "distances_across_the_defect_angstrom": {"C10–Si192": 4.15}, "new_bonds_angstrom": {"Si23–F285": 1.61, "Si192–F284": 1.59}, "broken_bonds_angstrom": {"Si23–C38": 2.85}, "largest_move_of_a_host_atom_angstrom": {"within 5 Å": 1.34, "beyond": 0.19}, "localised_orbitals": [{"eV": 1.37, "spin": "both", "filling": 1.0, "share_on_the_near_atoms": 0.53, "largest_shares": {"C10": 0.3, "C38": 0.18, "N9": 0.07, "N7": 0.05}}, {"eV": 2.25, "spin": "both", "filling": 1.0, "share_on_the_near_atoms": 0.42, "largest_shares": {"C10": 0.31, "C38": 0.3}}], "included_correction_for_periodic_images_eV": 0.04}], "higher_forms_with_the_passivant": {"charge 0": {"r²SCAN": [{"eV_higher": 0.94, "net_spin_moment_mu_B": 2, "new_bonds_angstrom": {"Si23–F285": 1.58, "Si192–F284": 1.59}, "broken_bonds_angstrom": {"Si23–C38": 2.99}}, {"eV_higher": 1.08, "net_spin_moment_mu_B": 0, "new_bonds_angstrom": {"Si23–F285": 1.59, "Si192–F284": 1.59}, "broken_bonds_angstrom": {"Si23–C38": 2.83}}, {"eV_higher": 1.22, "net_spin_moment_mu_B": 0, "new_bonds_angstrom": {"C10–F285": 1.46, "Si192–F284": 1.6}}]}, "charge −1": {"r²SCAN": [{"eV_higher": 0.42, "net_spin_moment_mu_B": 1, "new_bonds_angstrom": {"Si192–F284": 1.7, "Si192–F285": 1.68}}]}, "charge −2": {"r²SCAN": [{"eV_higher": 0.44, "net_spin_moment_mu_B": 0, "new_bonds_angstrom": {"Si192–F284": 1.66, "Si192–F285": 1.63}}, {"eV_higher": 0.62, "net_spin_moment_mu_B": 0, "new_bonds_angstrom": {"C10–Si192": 2.17, "Si192–F285": 1.65, "Si216–F284": 1.67}}, {"eV_higher": 0.81, "net_spin_moment_mu_B": 0, "new_bonds_angstrom": {"Si28–F285": 1.64, "Si192–F284": 1.6}, "broken_bonds_angstrom": {"Si28–C43": 2.57}}]}}, "charges_tried_and_not_held_with_the_passivant": {"r²SCAN": {"+2": "a hole lay in the stack's own filled states, wholly or in part", "+1": "a hole lay in the stack's own filled states, wholly or in part"}}, "run_times": ["r²SCAN relaxation in our DFT code, 26 runs (282 to 284 atoms): 42 to 916 s each on 16 vCPUs (AMD EPYC, AMD EPYC 9755, AMD EPYC 9R45, Intel Xeon, Intel Xeon 6975P-C).", "search of the defect's forms with the learned potential PET-MAD, 6 runs (282 to 284 atoms): 349 to 772 s each on 16 vCPUs (AMD EPYC, Intel Xeon).", "r²SCAN single point with a search for lower states in our DFT code, 7 runs (282 to 284 atoms): 96 to 334 s each on 16 vCPUs (AMD EPYC, AMD EPYC 9755, Intel Xeon).", "r²SCAN rough single points on the proposed forms in our DFT code, 12 runs (282 to 284 atoms): 20 to 287 s each on 16 vCPUs (AMD EPYC, AMD EPYC 9755, Intel Xeon, Intel Xeon 6975P-C).", "relaxations with a learned potential, and not DFT, 16 runs (282 to 284 atoms): 6 to 29 s each on one shared H100.", "HSE06 relaxation in our DFT code, 9 runs (282 to 284 atoms): 272 to 2,080 s each on 16 vCPUs (AMD EPYC, Intel Xeon).", "HSE06 single point with a search for lower states in our DFT code, 7 runs (283 to 284 atoms): 31 to 37 s each on one H100.", "HSE06 single point with a search for lower states in our DFT code, 3 runs (282 atoms): 889 to 2,050 s each on 32 vCPUs (AMD EPYC 9755, Intel Xeon).", "HISS single point with a search for lower states in our DFT code, 6 runs (282 to 284 atoms): 46 to 73 s each on one H100.", "HISS single point with a search for lower states in our DFT code (283 atoms): 56 s on one H200.", "TASK single point with a search for lower states in our DFT code, 6 runs (282 to 284 atoms): 11 to 19 s each on one H100.", "TASK single point with a search for lower states in our DFT code (283 atoms): 86 s on 16 vCPUs (AMD EPYC).", "r²SCAN relaxation in our DFT code, 24 runs (283 to 284 atoms): 10 to 38 s each on one H100.", "r²SCAN single point with a search for lower states in our DFT code, 3 runs (284 atoms): 12 to 13 s each on one H100.", "HSE06 relaxation in our DFT code, 3 runs (284 atoms): 14 to 51 s each on one H100."]}